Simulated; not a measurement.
{"sort": "cleavage of a back bond", "process": "chemical etching, by neutral molecules or atoms in a vacuum, with no ions, light or solvent", "equation": "(*Si)₂SiCl₂ + Cl₂(g) → (*Si)SiCl₃ + *SiCl", "notation": "A star marks an atom that is bound to the rest of the solid, a dot a dangling bond, and (g) one molecule or atom in the gas.", "surface": "The surface had already been through (*GeCl)(*Si)₂SiCl + Cl₂(g) → (*Si)₂SiCl₂ + *GeCl₂. Each earlier step gave the lowest such product that a search found, whatever its barrier.", "molecules": ["Cl₂, chlorine"], "series": [{"what_changes": "the etchant", "here": "Cl₂"}, {"series": "A molecule breaks one of a surface atom's bonds (the etchant: Cl₂; the proton's relay: none; the atom's end groups: Cl₂; the atom's bonds to the solid: 2; the earlier steps: 1 × Cl₂; the kind of bond: one to the solid)", "what_changes": "the surface and its site, and where an atom has unlike bonds the one that breaks"}, {"what_changes": "the number of earlier steps on that atom, and where an atom has unlike bonds the one that breaks", "here": "1, (*Si)₂SiCl₂, bond to *Si (a back bond)"}, {"what_changes": "the halogen X", "here": "Cl"}], "method": {"slab": "The slab was cut from the bulk crystal, with 7 atomic layers and an H-capped back. The lowest 2 layers and their H are held. For this record DFT relaxed all but the 32 held atoms of the slab's 82 (Ge₂₈Si₂₈H₁₆Cl₁₀), in a periodic cell of 11.07 by 11.07 Å at 90° (1.22 nm²) that is 27.5 Å high. The cell's sides and the held atoms' places were set beforehand, with our DFT code, another plane-wave PAW code.", "dft": "Plane-wave PAW DFT in VASP 6.6.1, with a cutoff of 500 eV, a 2×2 mesh of k-points shifted from Γ by 0.5 and 0.5 of a step, Gaussian smearing of 0.01 eV and a dipole correction. Each gas is one molecule in a box, at the same cutoff. The PAW datasets are VASP's Cl_h, Ge_GW, H_GW and Si, whose projectors are applied in real space on slabs. Structures were converged on r²SCAN+rVV10's own forces, to 0.03 eV/Å unless a doubt says otherwise, by our optimiser, in which a learned potential only chooses the next point. Each energy is then a single point from a fresh start, with its total moment held at a whole number. Where a closed shell on a slab had orbitals that polarise easily, or a narrow gap, a start with opposed moments was tried too, and a triplet if that won, if the gap was narrow or, in r²SCAN+rVV10, if one atom had filled and empty levels close together. A molecule with a small gap was tried at other total moments. Other methods began from r²SCAN+rVV10's moments, and on a slab kept an open shell's total. The lowest state is given, and that search can miss a lower one. The values in HSE06-D3(BJ), rev-vdW-DF2 and RPBE are such single points on r²SCAN+rVV10's structures, and not those methods' own minima or saddles. RPBE has no dispersion term, so can put a state that dispersion binds, as it does a large adsorbed molecule, far too high. Short launches in RPBE start each run, seed its spins, and print the charges of r²SCAN+rVV10's orbitals, which they then hold still. Their energies and forces, of which VASP can warn, aren't used. HSE06's exact exchange is on VASP's coarser grid (PRECFOCK = Fast), which by an estimate puts about 1% of such cases off by 0.02 to 0.05 eV, or over 10% of a small value.", "search": "Paths were searched with the potential PET-MAD (PET-MAD-S 1.6, learned from r²SCAN without spin), with D3(BJ) added. From 2 choices of reacting atoms it relaxed 129 poses with the bonds half made, tried to climb from 15 of them to saddles, and drove the bonds from 26 other starts, and found 11 paths, repeats included. 3 of the lowest paths were then tried in DFT. The record gives one that runs downhill from the gas if there is one, and otherwise the lowest, preferring those without side reactions. Each saddle has a negative curvature in DFT, and was followed down on both sides. A lower path, or another reaction altogether, may exist. Any barrier between the gas and the path's start wasn't searched for in DFT. Beside those counts, a second search from 22 new starts, with another learned potential, offered DFT no further path. Paths that begin after some other reaction were refused. That was so for 16 of the first search's tries, so another reaction may come first. The lowest product was also sought by a second search, from new starts.", "clusters": "A value “on a cluster” is the slab's in HSE06-D3(BJ), plus the named method's less HSE06-D3(BJ)'s on H12Cl4GeSi5, which is cut from each structure around the reacting atoms, with H on its 12 cut bonds. A gas is its own cluster. Those runs are PySCF's, all-electron and scalar-relativistic (X2C), with density fitting and no counterpoise correction. The functionals are in x2c-TZVPPall with added diffuse functions, and the VV10 and rVV10 terms are evaluated on densities that were converged without them. Whatever the cluster leaves out, such as most of a molecule's binding by dispersion, stays the hybrid's. As a test of the cut, the change from r²SCAN+rVV10 to HSE06-D3(BJ) in the barrier differs by 0.03 eV between cluster and slab, or 3% of that value. In six steps of deposition, ωB97M-V's values on a cluster lay a mean 0.07 eV (6%) from its values on the whole slab in our DFT code, mostly binding more, and 0.19 eV (25%) for one adsorption.", "zero_point_terms": "They are harmonic, from the vibrations of 10 atoms at and around the reacting bonds, with all the others held. DFT's are from central differences of 0.03 Å, which soften the turning of an X–H, so that a free H₂'s or HF's reads up to about 200i cm⁻¹. "}, "known_errors": ["Where 17 saddles from the same search were set against experiments, mostly for small molecules on silicon and metals, r²SCAN+rVV10's energy from the gas was off by 0.38 eV on average (70% of their mean size), and too low in 16. On those molecules ωB97M-V (7%) and CCSD(T) (5%) met our marks. The highest step of one atom's removal didn't predict the measured activation energies of eight whole etches of Si and SiO₂, and missed our mark. Three of those, all by halogens or their atoms, had a stage for which no path to a stable product was found, and the other five were off by 0.8 eV on average (about 80%). These checks, and any counts of repeated searches, are from calculations in our DFT code, another code. The quickest 26 of 28 steps that were searched afresh in both codes had the same sort of outcome, though in one a search found only a part of the path. Their r²SCAN+rVV10 barriers and other energies differed by a mean 0.018 eV (under 2%), and by at most 0.05 eV but for two reaction energies (0.13 and 0.28 eV), whose searches probably found different products. The other 2 weren't compared.", "In a random 44 steps with a whole barrier, a harder search from another seed moved that by a mean 0.04 eV (3%), and lowered no highest saddle by over 0.05 eV, but in two it found only a barrier 0.3 or 0.5 eV (5 or 48%) higher. Of eight with a partial or stray path, it lowered one by 1.05 eV (75% of those barriers' mean). Of 11 with no barrier, it gave a saddle in one. ", "Energies are electronic ones, extrapolated to no smearing, with no zero-point, thermal or entropy terms and no spin–orbit coupling. They hold for this slab and coverage, and the slab's size wasn't varied for this case.", "A surface that earlier steps prepared may not be in its lowest form. "], "doubts": ["In this step both of the molecule's halves form new bonds. A step in which one atom is taken and the rest escapes as a radical wasn't searched, and may be easier.", "The alloy is one random arrangement, with each layer half Ge and every dimer Si–Ge, whereas Ge gathers at a real face.", "Some of these results are doubtful; see the notes after them."], "reacting_bonds": {"mechanism_searched": "The reacting Si atom gains Cl, and the Si atom from which it parts gains Cl.", "site_and_mechanism": "directly", "bonds_to_form": ["Si55–Cl83", "Si48–Cl84"], "bonds_to_break": ["Cl83–Cl84", "Si55–Si48"]}, "outcome": "One saddle was found on the path.", "values": [{"quantity": "barrier", "definition": "The energy of the saddle less that of the adsorbed complex. The path itself starts 0.70 eV above the latter, and no barrier between those two was calculated.", "eV": {"r²SCAN+rVV10": 0.97, "HSE06-D3(BJ)": 1.18, "rev-vdW-DF2": 0.85, "RPBE": 1.6, "ωB97M-V on a cluster": 1.5}, "agreement": "The slab's 3 methods with dispersion span 0.33 eV, or 34% of r²SCAN+rVV10's value.", "zero_point_term_to_add_eV": {"r²SCAN+rVV10": -0.01}}, {"quantity": "saddle's energy from the gas", "definition": "The energy of the saddle less that of the reactants apart. It's negative where the saddle lies below the gas's level.", "eV": {"r²SCAN+rVV10": 0.76, "HSE06-D3(BJ)": 0.98, "rev-vdW-DF2": 0.65, "RPBE": 1.69, "ωB97M-V on a cluster": 1.31}, "agreement": "The slab's 3 methods with dispersion agree on the sign, and span 0.33 eV, or 43% of r²SCAN+rVV10's value. RPBE, without dispersion, has the same sign as r²SCAN+rVV10.", "zero_point_term_to_add_eV": {"r²SCAN+rVV10": 0.0}}, {"quantity": "reverse barrier", "definition": "The energy of the saddle less that of the path's end.", "eV": {"r²SCAN+rVV10": 3.49, "HSE06-D3(BJ)": 3.57, "rev-vdW-DF2": 3.08, "RPBE": 2.99, "ωB97M-V on a cluster": 4.09}, "agreement": "The slab's 3 methods with dispersion span 0.49 eV, or 14% of r²SCAN+rVV10's value.", "zero_point_term_to_add_eV": {"r²SCAN+rVV10": -0.04}}, {"quantity": "largest rise", "definition": "Each method's own largest rise from one state to a later one, between the reactants and the products, among the states that it calculated. In r²SCAN+rVV10 it's from the adsorbed complex to the saddle.", "eV": {"r²SCAN+rVV10": 0.97, "HSE06-D3(BJ)": 1.18, "rev-vdW-DF2": 0.85, "RPBE": 1.69, "ωB97M-V on a cluster": 1.5}, "agreement": "The slab's 3 methods with dispersion span 0.33 eV, or 34% of r²SCAN+rVV10's value.", "zero_point_term_to_add_eV": {"r²SCAN+rVV10": -0.01}}, {"quantity": "adsorption energy", "definition": "The energy of the adsorbed complex less that of the reactants apart. It's negative where the gas binds, before it reacts. Only places near the reacting sites were searched.", "eV": {"r²SCAN+rVV10": -0.21, "HSE06-D3(BJ)": -0.21, "rev-vdW-DF2": -0.2, "RPBE": 0.09, "ωB97M-V on a cluster": -0.19}, "agreement": "The slab's 3 methods with dispersion agree on the sign, and span 0.01 eV, or 5% of r²SCAN+rVV10's value. RPBE, without dispersion, has the opposite sign to r²SCAN+rVV10.", "zero_point_term_to_add_eV": {"r²SCAN+rVV10": 0.01}}, {"quantity": "reaction energy", "definition": "The energy of the path's end less that of the reactants apart. It's negative where the step releases energy. The product is the minimum in which this path ends, and may not be the lowest.", "eV": {"r²SCAN+rVV10": -2.73, "HSE06-D3(BJ)": -2.6, "rev-vdW-DF2": -2.43, "RPBE": -1.3, "ωB97M-V on a cluster": -2.78}, "agreement": "The slab's 3 methods with dispersion agree on the sign, and span 0.30 eV, or 11% of r²SCAN+rVV10's value. RPBE, without dispersion, has the same sign as r²SCAN+rVV10.", "zero_point_term_to_add_eV": {"r²SCAN+rVV10": 0.04}}], "rate_constants": {"about": "log₁₀ of rates in s⁻¹ over one saddle at one site, by harmonic transition-state theory. Each takes its method's energies, and r²SCAN+rVV10's quantum vibrations of the atoms that the zero-point terms cover, with those under 50 cm⁻¹ raised to that. The spread is that of the methods with dispersion. It isn't the whole error, since tunnelling, other paths, anharmonic motion and the other atoms' entropy are left out. None is given where a barrier is too low for the theory, or from a molecule that the method binds by under 3kT. They haven't been checked against measurements, and aren't rates of growth or etching.", "tables": [{"of": "From the gas over the saddle. It's for a free site and an ideal gas at 1 Torr, and holds while adsorbed molecules mostly desorb again. None is given where they would mostly fill the site.", "rates": [{"celsius": 25, "log10_per_second": {"r²SCAN+rVV10": -11.3, "HSE06-D3(BJ)": -14.9, "rev-vdW-DF2": -9.4, "RPBE": -27.0, "ωB97M-V on a cluster": -20.6}, "spread_in_decades": 11.2}, {"celsius": 250, "log10_per_second": {"r²SCAN+rVV10": -5.5, "HSE06-D3(BJ)": -7.6, "rev-vdW-DF2": -4.4, "RPBE": -14.4, "ωB97M-V on a cluster": -10.8}, "spread_in_decades": 6.4}, {"celsius": 600, "log10_per_second": {"r²SCAN+rVV10": -2.3, "HSE06-D3(BJ)": -3.5, "rev-vdW-DF2": -1.6, "RPBE": -7.6, "ωB97M-V on a cluster": -5.4}, "spread_in_decades": 3.8}]}, {"of": "From the adsorbed complex over the saddle. The molecule can desorb instead, so this doesn't rank gases by how readily they react.", "rates": [{"celsius": 25, "log10_per_second": {"r²SCAN+rVV10": -4.9, "HSE06-D3(BJ)": -8.5, "rev-vdW-DF2": -2.9, "RPBE": null, "ωB97M-V on a cluster": -13.8}, "spread_in_decades": 10.9}, {"celsius": 250, "log10_per_second": {"r²SCAN+rVV10": 2.1, "HSE06-D3(BJ)": 0.0, "rev-vdW-DF2": 3.2, "RPBE": null, "ωB97M-V on a cluster": -3.0}, "spread_in_decades": 6.2}]}, {"of": "Backwards from the path's end over the saddle.", "rates": [{"celsius": 25, "log10_per_second": {"r²SCAN+rVV10": -45.3, "HSE06-D3(BJ)": -46.7, "rev-vdW-DF2": -38.3, "RPBE": -36.9, "ωB97M-V on a cluster": -55.4}, "spread_in_decades": 17.1}, {"celsius": 250, "log10_per_second": {"r²SCAN+rVV10": -20.1, "HSE06-D3(BJ)": -20.9, "rev-vdW-DF2": -16.1, "RPBE": -15.3, "ωB97M-V on a cluster": -25.8}, "spread_in_decades": 9.7}, {"celsius": 600, "log10_per_second": {"r²SCAN+rVV10": -6.6, "HSE06-D3(BJ)": -7.1, "rev-vdW-DF2": -4.2, "RPBE": -3.7, "ωB97M-V on a cluster": -10.1}, "spread_in_decades": 5.9}]}]}, "notes": ["A separate search over sites and conformers found no product of this equation alone that lies more than 0.05 eV below this path's."], "states": {"about": "All of these are r²SCAN+rVV10's, unless a key names another method. An atom's number is its place in the cell, and a bonded neighbour is any atom within about 1.3 times the sum of the covalent radii, which at a saddle can be a mere contact. Energies count from the surface before the step, with any arriving gas far away. An imaginary wavenumber is from DFT's curvature along a direction that the optimiser's model gave, so its size is roughly a lower limit. A slab's gap and edges are those of the whole thin slab at its k-points, surface states and underside included, so they aren't the material's own. Those points omit Γ, so they can overstate even the slab's gap, and serve only to compare states. Where a molecule has no bound empty level, its LUMO is a state of its box. The dipole is the whole cell's, and is positive where its positive end is on top. Bader's charges are left out where their basins were doubtful, and on a slab with covalent bonds between like atoms, where their signs can mislead. Hirshfeld's are on another scale, and are usually several times smaller. ", "in_order": [{"state": "the surface before the step", "is": "a minimum", "lengths_Å": {"Si55–Si48": 2.33}, "bonded_neighbours_Å": {"Si48": "Si55 2.33, Si35 2.35, Si40 2.35, Ge56 2.41", "Si55": "Cl79 2.04, Cl81 2.06, Si48 2.33, Si47 2.33"}, "hirshfeld_charges_e": {"Si48": -0.02, "Si55": 0.17}, "gap_eV": {"r²SCAN+rVV10": 1.43, "HSE06-D3(BJ)": 1.84}, "band_edges_from_the_vacuum_eV": {"r²SCAN+rVV10": {"highest_filled": -6.28, "lowest_empty": -4.86}, "HSE06-D3(BJ)": {"highest_filled": -6.57, "lowest_empty": -4.73}}, "dipole_e_Å": -0.9}, {"state": "the arriving gas", "is": "a molecule of Cl₂", "lengths_Å": {"Cl83–Cl84": 1.99}, "bonded_neighbours_Å": {"Cl83": "Cl84 1.99", "Cl84": "Cl83 1.99"}, "hirshfeld_charges_e": {"Cl83": 0.0, "Cl84": 0.0}, "homo_lumo_gap_eV": {"r²SCAN+rVV10": 3.5, "HSE06-D3(BJ)": 4.8}}, {"state": "the adsorbed complex", "is": "a minimum off the path, the lowest that was found with the gas whole, which may lie at another site", "energy_eV": -0.21, "lengths_Å": {"Cl83–Cl84": 2.0, "Cl84–Cl76": 3.21, "Cl84–Cl77": 3.5}, "bonded_neighbours_Å": {"Cl76": "Ge52 2.19", "Cl77": "Si53 2.04", "Cl83": "Cl84 2.00", "Cl84": "Cl83 2.00"}, "hirshfeld_charges_e": {"Cl76": -0.13, "Cl77": -0.06, "Cl83": -0.01, "Cl84": -0.01}, "gap_eV": {"r²SCAN+rVV10": 1.43, "HSE06-D3(BJ)": 1.84}, "dipole_e_Å": -0.94}, {"state": "the path's start", "is": "a minimum", "energy_eV": 0.5, "lengths_Å": {"Si55–Cl83": 4.32, "Si48–Cl84": 3.27, "Cl83–Cl84": 1.99, "Si55–Si48": 2.37}}, {"state": "the saddle", "is": "a saddle", "energy_eV": 0.76, "lengths_Å": {"Si55–Cl83": 4.03, "Si48–Cl84": 2.8, "Cl83–Cl84": 2.15, "Si55–Si48": 2.56}, "angles_deg": {"Cl84–Cl83–Si55": 29, "Si48–Si55–Cl83": 94, "Cl83–Cl84–Si48": 166, "Si55–Si48–Cl84": 53}, "bonded_neighbours_Å": {"Si48": "Si40 2.37, Si35 2.43, Si55 2.56, Ge56 2.46", "Si55": "Cl81 2.05, Cl79 2.08, Cl84 2.38, Si47 2.34, Si48 2.56", "Cl83": "Cl84 2.15", "Cl84": "Cl83 2.15, Si55 2.38"}, "hirshfeld_charges_e": {"Si48": 0.01, "Si55": 0.17, "Cl83": -0.06, "Cl84": 0.07}, "gap_eV": {"r²SCAN+rVV10": 0.75, "HSE06-D3(BJ)": 1.19}, "dipole_e_Å": -0.94}, {"state": "the path's end", "is": "a minimum", "energy_eV": -2.73, "lengths_Å": {"Si55–Cl83": 2.05, "Si48–Cl84": 2.1, "Cl83–Cl84": 3.12, "Si55–Si48": 4.63}, "bonded_neighbours_Å": {"Si48": "Cl84 2.10, Si40 2.33, Si35 2.38, Ge56 2.38", "Si55": "Cl83 2.05, Cl81 2.05, Cl79 2.06, Si47 2.46", "Cl83": "Si55 2.05", "Cl84": "Si48 2.10"}, "hirshfeld_charges_e": {"Si48": 0.09, "Si55": 0.24, "Cl83": -0.1, "Cl84": -0.03}, "gap_eV": {"r²SCAN+rVV10": 1.63, "HSE06-D3(BJ)": 2.04}, "dipole_e_Å": -0.92}]}, "structures": {"about": "Positions in Å of the reacting groups and the atoms that hold them, with the vacuum along +z. The minima and saddles are r²SCAN+rVV10's. The slab is periodic in its plane, so two bonded atoms may be printed a cell apart.", "the path's start": "Si35 2.67 0.02 12.46; Si40 0.02 2.84 12.56; Si47 -1.27 -1.50 13.80; Si48 1.35 1.41 13.89; Si55 -0.10 0.00 15.12; Ge56 3.33 2.17 15.13; Cl79 -1.77 0.55 16.17; Cl81 1.19 -0.60 16.60; Cl83 0.14 2.66 18.51; Cl84 0.25 2.96 16.55", "the saddle": "Si35 2.63 0.00 12.53; Si40 0.02 2.80 12.53; Si47 -1.31 -1.47 13.83; Si48 1.31 1.43 13.97; Si55 -0.33 0.03 15.34; Ge56 3.33 2.25 15.11; Cl79 -2.16 0.16 16.32; Cl81 0.88 -1.13 16.52; Cl83 0.03 2.33 18.63; Cl84 0.30 1.99 16.53", "the path's end": "Si35 2.68 -0.06 12.43; Si40 0.08 2.88 12.33; Si47 -1.36 -1.52 14.37; Si48 1.46 1.57 13.66; Si55 -0.95 -0.94 16.72; Ge56 3.28 2.25 15.04; Cl79 -2.96 -0.56 16.97; Cl81 -0.35 -2.68 17.63; Cl83 -0.16 0.47 17.97; Cl84 -0.15 1.36 14.99"}, "notes_on_the_results": {"doubts": ["The layer is crowded, with a Cl of the reacting atom 2.99 Å from another atom's, and the energies include that strain or its relief.", "The path's start lies 0.70 eV above the adsorbed complex. No path up to it was converged, so a higher saddle may lie there."]}, "run_times": ["search for the lowest product with the learned potential PET-MAD and D3(BJ), 2 runs (82 to 84 atoms): 205 to 236 s each on 16 vCPUs (AMD EPYC).", "relaxations with the learned potential PET-MAD and D3(BJ) (82 atoms): 173 s on 8 vCPUs (AMD EPYC).", "search for the step's paths with the learned potential PET-MAD and D3(BJ) (84 atoms): 4,779 s on 16 vCPUs (AMD EPYC).", "starts for a second search with the learned potential PET-MAD and D3(BJ) (84 atoms): 315 s on 8 vCPUs (AMD EPYC).", "searches for saddles and their ends with a learned potential, and not DFT (84 atoms): 175 s on one shared H100.", "first guesses at the step's saddles with the learned potential PET-MAD and D3(BJ) (84 atoms): 162 s on 16 vCPUs (Intel Xeon).", "relaxations with a learned potential, and not DFT (84 atoms): 43 s on one shared H100.", "checks of the proposed structures with the learned potential PET-MAD and D3(BJ) (84 atoms): 26 s on 8 vCPUs (Intel Xeon).", "single points of a molecule or a capped cluster in HSE06-D3(BJ), ωB97M-V, r²SCAN+rVV10, in a triple-zeta basis, in PySCF, 2 runs (2 to 20 atoms): 11 to 184 s each on 8 vCPUs (Intel Xeon).", "single points of a molecule or a capped cluster in HSE06-D3(BJ), ωB97M-V, r²SCAN+rVV10, in a triple-zeta basis, in PySCF, 3 runs (22 atoms): 157 to 243 s each on 16 vCPUs (AMD EPYC, Intel Xeon)."]}